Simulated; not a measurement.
{"formula": "Y2MgS4", "space_group": "Fd-3m", "property": "point defect", "of": {"defect": "Li on Mg's site"}, "method": {"name": "HSE06 supercell at one k-point, with the atoms held where r²SCAN left them after a search in PBEsol, and corrected for its size", "program": "VASP 6.6.1, with our DFT code for the band gap and the permittivities, and pydefect 0.10.1 for the correction"}, "notes": ["The remaining notes are on the crystal's structure and ground state.", "The gap in r²SCAN is typically 20 to 30% too narrow, by our tests."], "caution": "Some of these results are doubtful; see the notes after them.", "structure": {"origin_choice": 2, "cell": {"a": 11.141}, "sites": [["Y", "16c", 0, 0, 0], ["Mg", "8b", 0.375, 0.375, 0.375], ["S", "32e", 0.2456, 0.2456, 0.2456]], "relaxed_in": "r²SCAN", "starting_structure": "a calculated one from the Materials Project"}, "values": {"host_band_gap_eV": 2.78, "stable_charges": null, "transition_levels": [{"charges": "+3/-1", "above_valence_band_eV": null, "below_conduction_band_eV": null}]}, "ground_state": {"method": "r²SCAN", "program": "our DFT code", "energy_above_hull_meV_per_atom": 11, "magnetic_order": "none"}, "notes_on_the_results": {"notes": ["Charges from +3 to −1 were calculated, in a supercell of 56 atoms whose images lie 11.1 Å apart. There, at one mean-value k-point, away from Γ, VASP relaxed 20 defect structures with PBEsol, and then, with r²SCAN, the best at each charge that the defect held. A relaxation stops, often at its first step in the second functional, once it is predicted to gain under 4 meV more in the first or 8 meV in the second, and that gain is counted. One that runs out of steps may have up to 50 meV left. The size correction (after Kumagai and Oba) uses a static permittivity of 11.8.", "VASP then ran HSE06 on four of the defect's structures and on the perfect cell, with the atoms held. Those are the states that were stable in r²SCAN or might become so, and the hybrid hasn't tested any other charge. The valence-band top is the perfect cell's highest level, moved by r²SCAN's step from its k-point to the true top, and the gap of 2.8 eV is HSE06's by our DFT code.", "As the Fermi level rises through the gap, the defect's charge seems to go from +3 to −1. (+3/−1) isn't settled: at a charge of 0, the search for a trapped hole found only one that has at most a quarter of its orbital on any one atom, and whose depth this method can't give. Such a carrier can still be a small polaron that one atom shares with its neighbours. By r²SCAN or r²SCAN+rVV10, with the self-interaction taken out, most that we examined had over two thirds of their orbital on seven atoms. Whatever that state's energy, the charges +1 and −1 cross 0.07 eV above the valence-band top and 2.71 eV below the conduction-band bottom, so the acceptor level is at least that deep. The charge of +3 may not be stable at all, since the state at a charge of 0 may lie lower.", "Counting from the valence-band top, the study from r²SCAN's energies, in the same gap, has (+3/−1) unsettled at 0.31 eV.", "At a charge of −1, it has 4 S at 2.52 to 2.61 Å, where Mg had 4 S at 2.50 Å. At a charge of +3, it has 6 S at 2.35 to 2.85 Å, where Mg had 4 S at 2.50 Å, and lies 2.0 Å off the site, and one S atom has moved 2.4 Å off its site, and two S have formed a bond of 2.09 Å.", "These further numbers aren't settled. By HSE06's own states, at +3, +2, +1 and −1, (+3/−1) lies 0.38 eV above the valence-band top.", "At a charge of +3 it has moved so far that it is really an interstitial beside a vacancy. This Li has no valence electron left to give once the defect's charge is −1, so at +3 the further holes are on the host's atoms. Only the nearest neighbours are listed, so longer bonds may be left out.", "HSE06 often makes so wide a gap too narrow, by a few tenths of an eV or, in the widest, by over 2 eV, so levels may lie further from one edge or both than is given, and one just inside the true gap may be missed."], "on_the_method": {"known_error": "Only two deep acceptors' levels were checked, which were 0.06 and 0.13 eV deeper than measured."}}, "run_times": {"this_property": ["Our DFT code, r²SCAN single point (14 atoms, 3×3×3 k-mesh): 5 s on 4 vCPUs (Intel Xeon).", "Our DFT code, HSE06 single point (14 atoms, 3×3×3 k-mesh): 12 s on 16 vCPUs (AMD EPYC).", "Our DFT code, r²SCAN single point with band energies (14 atoms, 4×4×4 k-mesh, bands at 4 k-points): 7 s on 4 vCPUs (Intel Xeon).", "Our DFT code, r²SCAN DFPT Γ-point phonons, permittivity and Born charges with their ground state (14 atoms, 4×4×4 k-mesh, further k-points of its own for the field's response): 35 s on 16 vCPUs (AMD EPYC).", "pydefect, finite-size charge corrections, 28 runs: 2 to 4 s each on 4 vCPUs (AMD EPYC), summing to 79 s.", "Its runs, timed or not, include those on the perfect crystal, and the semilocal search for the defect's structures."]}}